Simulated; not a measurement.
{"formula": "NaPtPaSe3", "space_group": "Cmcm", "property": "effective masses", "method": {"name": "r²SCAN without spin–orbit coupling or phonons, as the bare bands' conductivity masses, averaged over each edge's carriers at 300 K", "program": "The DFT code and BoltzTraP2 26.3.1"}, "notes": ["A carrier's mass is the harmonic mean over directions.", "The distance to the next band is the least at one k-point, among the states within 0.1 eV of the edge.", "Values are capped at 50 mₑ. A heavier mass is only rough, and the interpolation's noise can make it far too light.", "In reality an actinide's 5f bands are much changed by spin–orbit coupling and by correlation, which are left out, so the figures for any edge that is made of them are only a rough guide.", "Coordinates of k are in the reciprocal axes of the conventional cell.", "The remaining notes are on the crystal's structure and ground state.", "Few compounds of Pa have been made, so a missing competing phase is likelier than usual.", "The ground state's two gaps alone don't show whether spin–orbit coupling has inverted the bands.", "With spin–orbit coupling a gap in r²SCAN is usually too narrow, unless the bands are inverted, so it needn't be nearer the real one than the gap without."], "caution": "Some of these results are doubtful; see the notes after them.", "structure": {"cell": {"a": 4.001, "b": 13.998, "c": 10.263}, "sites": [["Na", "4c", 0, 0.2337, 0.25], ["Pt", "4c", 0, 0.5247, 0.25], ["Pa", "4a", 0, 0, 0], ["Se", "4c", 0, 0.9109, 0.25], ["Se", "8f", 0, 0.3615, 0.5597]], "relaxed_in": "r²SCAN", "starting_structure": "a calculated one from the Alexandria database"}, "values": {"electron_mass_mₑ": 12, "electron_masses_by_direction_mₑ": {"along a": 4.8, "along c": 36, "along b": "over 50"}, "electron_density_of_states_mass_mₑ": 16, "effective_density_of_conduction_states_at_300_K_per_cm3": 1.5e+21, "conduction_bottom_at": "zone-boundary point k = (0.5, 0.5, 0)", "distance_to_the_next_conduction_band_eV": 0.0, "hole_mass_mₑ": 1.3, "hole_masses_by_direction_mₑ": {"along a": 0.51, "along c": 3.5, "along b": "over 50"}, "hole_density_of_states_mass_mₑ": 3.8, "effective_density_of_valence_states_at_300_K_per_cm3": 1.9e+20, "valence_top_at": "Γ", "distance_to_the_next_valence_band_eV": 0.01}, "ground_state": {"method": "r²SCAN", "program": "dft", "energy_above_hull_meV_per_atom": 32, "magnetic_order": "none"}, "notes_on_the_results": {"notes": ["Electrons, whose edge lies at the zone-boundary point k = (0.5, 0.5, 0): 4.75 mₑ along a, 35.9 along c and 360 along b, with a harmonic mean of 12.4. Their density-of-states mass, with all bands and valleys, is 15.6 mₑ. At the edge's own wavevector, the next band lies 0.05 eV higher. Among the states within 0.1 eV of the edge, that vertical distance falls to zero.", "Holes, whose edge lies at Γ: 0.51 mₑ along a, 3.51 along c and 460 along b, with a harmonic mean of 1.32. Their density-of-states mass, with all bands and valleys, is 3.80 mₑ. At the edge's own wavevector, the next band lies 0.27 eV lower. Among the states within 0.1 eV of the edge, that vertical distance falls to about 0.01 eV.", "HSE06 puts the conduction bottom near k = (0.33, 1, 0), so the electrons' masses may differ from these.", "The gap of these bands, 0.45 eV, is well under HSE06's with spin–orbit coupling, 1.11, so their edges may be other states than the real ones, or have other shapes.", "The remaining notes are on the crystal's structure and ground state.", "In r²SCAN, a gap as narrow as this crystal's is often half the real one, or less."], "on_the_method": {"known_error": "We have no test on bands as narrow as its electrons', whose masses depend strongly on the functional, and whose real carriers often hop as small polarons."}}, "run_times": {"this_property": ["r²SCAN single point with band energies, 3 runs (12 atoms, 96 k-points): from 23 s (bands at 4 k-points) to 38 s (bands at 42 k-points) on 4 vCPUs (Intel Xeon), summing to 85 s.", "r²SCAN single point with band energies, 4 runs (12 atoms, 96 k-points): from 26 s (bands at 236 k-points) to 31 s (bands at 320 k-points) on 16 vCPUs (Intel Xeon), summing to 1.8 min.", "BoltzTraP2, band interpolation and Boltzmann transport (12 atoms, 11 bands, 494 irreducible k-points): 15 s on 4 vCPUs (AMD EPYC).", "Together these used 36 vCPU-minutes."]}}